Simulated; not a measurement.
{"material": "amorphous SiO₂/largely crystalline HfO₂ with an oxide layer of 75% Zr and 25% Pb", "family": "dipole layers between amorphous silica and largely crystalline hafnia", "design": {"dopant": "Zr", "codopant": "Pb", "share": 25}, "added_cations_1e14_per_cm2": {"Pb": 1.81, "Zr": 5.44}, "method": "Learned potentials made this structure. NEP89 quenched the two films, and PET-MAD relaxed them, and then, with every mass set to 25 u, melted the middle of the stack at 5000 K, held it at 3200 K for 4.5 ps, cooled it to 1400 K in 9 ps and then to 100 K, and relaxed it. r²SCAN at 500 eV (PAW, Γ point, dipole correction) then relaxed it for up to 12 steps, towards 0.12 eV/Å. Atoms tagged 0 stayed where the potentials put them, and those tagged 2 moved as one body. The undoped stacks' and crystalline oxides' values were calculated beforehand in the DFT code, with the same PAW files. A threshold shift is the vacuum step of a blank, which is the same stack with a layer of HfO₂, less this stack's.", "check_against_measurements": "This method missed its check: for six elements, differences between mean shifts were 0.32 V off, where 0.25 was allowed and predicting no change gives 0.44. That supports a large change's direction, and not its size. The other quantities are unchecked. No measured shift was compared for Pb. No measured shift was compared for Zr.", "limits": "There is no silicon channel, gate metal or fixed charge, and the layer was put at the interface by hand. The potentials have no explicit long-range electrostatics. PET-MAD's energies favour large dipoles more than r²SCAN's do, so it probably exaggerates differences between layers. The slab's free faces can set its gap. The melt's height is fixed by an assumed volume for each oxide, which the added thickness mostly repeats.", "note": "This is one small glass. Its step scatters from glass to glass by 0.6 to 1.2 V, depending on the layer, so only the mean of many is a prediction. A state's shares are as the DFT code divides it among the atoms, and another division would give other shares.", "zero_of_the_shifts": "The blank only adds HfO₂ to HfO₂, which should shift nothing, yet its vacuum step lies 0.26 ± 0.05 V from that of the stack with no layer, for an unknown cause. So the zero of these shifts is unsure by about that much, and those from the blank were mostly more negative than the measured ones. This layer's mean shift is negative from the blank and positive from the stack with no layer, so the calculation doesn't show which way it moves a threshold.", "threshold_shift_of_all_cells_V": {"mean": -0.246, "standard_error": 0.059, "cells": 128, "mean_from_the_stack_with_no_layer": 0.019}, "r2SCAN": {"vacuum_step_hafnia_less_silica_eV": -1.653, "slab_gap_eV": 4.024, "highest_filled_state_shares": {"O": 0.95, "Si": 0.0, "Hf": 0.04, "Zr": 0.01, "Pb": 0.01}, "lowest_empty_state_shares": {"O": 0.42, "Si": 0.0, "Hf": 0.58, "Zr": 0.0, "Pb": 0.0}, "threshold_shift_V": -0.346, "largest_force_left_eV_per_angstrom": 0.08, "dopants": {"Pb": {"effective_coordination_number": 3.96, "oxygen_bond_angstrom": 2.424, "share_of_its_oxygens_on_Si": 0.3, "share_of_its_oxygens_on_Hf": 0.5}, "Zr": {"effective_coordination_number": 5.11, "oxygen_bond_angstrom": 2.073, "share_of_its_oxygens_on_Si": 0.19, "share_of_its_oxygens_on_Hf": 0.69}}, "Si_O_Si_bridges": 45, "oxygens_on_one_Si": 6, "O_O_bonds": 0}, "HSE06_on_that_structure": {"vacuum_step_hafnia_less_silica_eV": -1.789, "slab_gap_eV": 5.014}, "structure_from_the_learned_potentials": {"cell_angstrom": [10.5, 10.5, 29.0], "elements": "O O O O Si O O Si O O O Si O O Si O O Si O O O O O O O O O O Si O Si O Si O O Si O Si O O O O Si O Si O O Si O O Si Si Si O O Si O O O O O Si Si O Si Si O Si Si Si O O O O O O O O O O O Hf Hf O Hf Hf O O O O O O O O O O O O O Hf O Hf O Hf O O O Hf O O O O Hf O O O O O Hf O Hf O Hf Hf Hf Hf Hf Hf Hf Hf O O O Hf Hf O O Hf O O O Hf O Hf O Zr O Zr O O O O O O Pb Zr Zr Pb O Zr O Zr O O O O", "tags": "1011110101001111001100110100100110001000100101010101011100000001010010011121111122212121112221212222221212111222111122121121111121221222222211121111111111111111111111", "positions_angstrom": [[1.152, 2.053, 9.553], [8.316, 8.392, 5.254], [5.412, 3.762, 11.233], [1.685, 0.736, 11.715], [1.54, 2.268, 11.11], [8.77, 4.726, 11.958], [6.318, 6.711, 5.075], [4.198, 3.498, 10.219], [1.421, 1.264, 5.329], [6.412, 0.718, 10.196], [6.534, 1.057, 5.754], [5.37, 5.598, 5.767], [4.218, 9.802, 10.089], [4.114, 4.818, 9.258], [8.686, 8.97, 11.316], [0.263, 2.986, 11.81], [9.181, 1.003, 5.395], [1.27, 0.757, 8.626], [7.771, 10.044, 12.08], [8.284, 2.088, 11.544], [0.269, 9.429, 5.53], [5.67, 9.144, 5.562], [8.446, 7.448, 11.887], [3.465, 7.421, 9.079], [2.613, 5.385, 7.37], [5.695, 5.811, 13.371], [7.86, 4.992, 7.931], [8.038, 2.604, 7.112], [4.624, 7.02, 13.044], [3.978, 0.631, 5.53], [2.709, 4.539, 5.986], [9.462, 6.164, 9.88], [3.673, 8.306, 10.454], [3.137, 3.019, 6.283], [5.168, 0.045, 7.827], [8.206, 8.943, 8.154], [1.181, 9.912, 9.478], [0.126, 0.5, 5.912], [1.202, 4.577, 5.393], [2.591, 0.856, 7.699], [2.834, 3.228, 11.136], [9.595, 8.329, 7.575], [6.825, 8.054, 5.836], [4.59, 7.416, 11.45], [2.78, 1.459, 6.198], [4.362, 2.049, 9.429], [8.992, 4.563, 5.592], [9.436, 6.185, 11.504], [10.44, 6.802, 5.601], [6.118, 1.528, 12.806], [10.389, 5.257, 6.074], [1.228, 9.788, 11.095], [3.793, 6.082, 8.21], [2.055, 8.831, 14.53], [9.305, 3.599, 9.66], [7.084, 0.969, 11.661], [3.939, 5.173, 5.098], [8.042, 10.459, 7.588], [7.034, 8.044, 7.465], [0.086, 0.824, 7.525], [4.993, 6.322, 7.167], [9.786, 8.22, 5.96], [7.77, 4.099, 6.582], [8.281, 8.954, 9.751], [9.235, 4.966, 8.801], [5.019, 0.549, 9.37], [6.305, 4.276, 5.923], [5.329, 0.082, 6.204], [9.271, 3.305, 11.25], [7.97, 1.132, 6.477], [10.423, 5.112, 7.709], [2.293, 8.583, 11.336], [2.94, 3.571, 16.602], [8.337, 2.32, 18.129], [5.685, 7.028, 23.871], [5.643, 3.858, 19.716], [9.008, 3.849, 20.232], [3.396, 5.545, 18.344], [6.771, 10.455, 19.484], [0.79, 2.073, 18.681], [8.448, 1.776, 22.108], [1.728, 8.773, 23.497], [4.314, 0.024, 22.398], [3.922, 10.47, 20.296], [9.561, 3.526, 22.398], [7.201, 4.936, 20.123], [5.726, 5.271, 21.915], [1.578, 9.976, 19.54], [4.912, 8.362, 13.901], [6.525, 6.85, 19.739], [8.127, 7.022, 23.923], [2.875, 0.024, 23.922], [3.199, 5.274, 22.11], [5.785, 2.254, 17.39], [0.434, 7.026, 23.869], [7.443, 5.158, 18.142], [5.685, 3.524, 23.873], [0.477, 8.772, 21.912], [2.876, 3.524, 23.925], [1.727, 5.274, 23.497], [8.126, 0.023, 23.921], [6.98, 8.773, 23.498], [7.128, 3.825, 14.732], [1.728, 1.772, 23.497], [4.101, 3.566, 14.12], [0.476, 5.274, 21.911], [9.389, 10.25, 20.253], [8.554, 0.422, 18.488], [0.888, 5.05, 18.755], [3.198, 1.775, 22.109], [8.45, 8.773, 22.108], [8.447, 5.275, 22.107], [7.351, 8.6, 20.205], [9.357, 4.063, 16.663], [9.238, 7.296, 20.386], [9.894, 7.818, 14.863], [8.126, 3.525, 23.925], [5.726, 1.766, 21.915], [3.748, 8.688, 15.517], [0.475, 1.765, 21.913], [2.28, 1.36, 19.949], [10.336, 7.461, 17.573], [6.978, 1.772, 23.499], [5.896, 6.682, 17.613], [10.006, 3.603, 18.478], [3.286, 8.685, 19.42], [2.408, 5.459, 20.11], [10.44, 8.624, 19.375], [4.313, 3.525, 22.401], [4.284, 3.493, 18.248], [2.876, 7.023, 23.923], [5.726, 8.772, 21.915], [2.985, 3.468, 20.104], [9.564, 0.025, 22.396], [6.978, 5.274, 23.499], [3.198, 8.774, 22.108], [0.435, 3.526, 23.867], [4.313, 7.026, 22.398], [5.686, 0.025, 23.871], [0.434, 0.024, 23.869], [7.27, 7.329, 16.342], [1.595, 6.567, 17.481], [3.88, 6.974, 20.401], [9.564, 7.024, 22.396], [5.108, 8.604, 18.3], [5.765, 3.484, 13.18], [10.258, 9.335, 11.599], [8.97, 8.57, 16.496], [10.051, 10.074, 17.431], [2.619, 8.317, 17.434], [0.292, 6.39, 12.322], [4.246, 10.452, 16.2], [4.456, 6.881, 16.131], [3.198, 6.38, 13.602], [2.078, 1.475, 16.513], [7.34, 3.6, 16.758], [1.151, 7.18, 13.992], [7.803, 6.102, 14.321], [7.35, 10.349, 16.844], [5.572, 0.232, 17.71], [1.574, 7.349, 19.603], [3.701, 5.021, 15.393], [8.348, 8.643, 18.517], [1.697, 5.941, 15.582], [3.474, 1.532, 18.328], [5.388, 4.728, 16.811]]}, "structure_after_r2SCAN": {"cell_angstrom": [10.5, 10.5, 29.0], "elements": "O O O O Si O O Si O O O Si O O Si O O Si O O O O O O O O O O Si O Si O Si O O Si O Si O O O O Si O Si O O Si O O Si Si Si O O Si O O O O O Si Si O Si Si O Si Si Si O O O O O O O O O O O Hf Hf O Hf Hf O O O O O O O O O O O O O Hf O Hf O Hf O O O Hf O O O O Hf O O O O O Hf O Hf O Hf Hf Hf Hf Hf Hf Hf Hf O O O Hf Hf O O Hf O O O Hf O Hf O Zr O Zr O O O O O O Pb Zr Zr Pb O Zr O Zr O O O O", "tags": "1011110101001111001100110100100110001000100101010101011100000001010010011121111122212121112221212222221212111222111122121121111121221222222211121111111111111111111111", "positions_angstrom": [[1.154, 2.054, 9.551], [8.316, 8.392, 5.254], [5.431, 3.755, 11.183], [1.674, 0.739, 11.714], [1.535, 2.272, 11.105], [8.736, 4.728, 11.931], [6.318, 6.711, 5.075], [4.196, 3.495, 10.197], [1.421, 1.264, 5.329], [6.411, 0.704, 10.184], [6.534, 1.057, 5.754], [5.37, 5.598, 5.767], [4.198, 9.812, 10.073], [4.106, 4.819, 9.252], [8.679, 8.971, 11.315], [0.25, 2.984, 11.807], [9.181, 1.003, 5.395], [1.27, 0.757, 8.626], [7.779, 10.055, 12.085], [8.263, 2.091, 11.537], [0.269, 9.429, 5.53], [5.67, 9.144, 5.562], [8.41, 7.45, 11.874], [3.449, 7.428, 9.059], [2.613, 5.385, 7.37], [5.6, 5.804, 13.369], [7.86, 4.992, 7.931], [8.038, 2.604, 7.112], [4.559, 7.027, 13.0], [3.978, 0.631, 5.53], [2.709, 4.539, 5.986], [9.403, 6.184, 9.85], [3.666, 8.312, 10.428], [3.137, 3.019, 6.283], [5.168, 0.045, 7.827], [8.206, 8.943, 8.154], [1.163, 9.918, 9.48], [0.126, 0.5, 5.912], [1.202, 4.577, 5.393], [2.591, 0.856, 7.699], [2.838, 3.224, 11.128], [9.595, 8.329, 7.575], [6.825, 8.054, 5.836], [4.594, 7.418, 11.407], [2.78, 1.459, 6.198], [4.356, 2.045, 9.415], [8.992, 4.563, 5.592], [9.385, 6.186, 11.464], [10.44, 6.802, 5.601], [6.069, 1.506, 12.772], [10.389, 5.257, 6.074], [1.224, 9.787, 11.094], [3.793, 6.082, 8.21], [1.954, 8.856, 14.395], [9.316, 3.602, 9.659], [7.068, 0.965, 11.651], [3.939, 5.173, 5.098], [8.042, 10.459, 7.588], [7.034, 8.044, 7.465], [0.086, 0.824, 7.525], [4.993, 6.322, 7.167], [9.786, 8.22, 5.96], [7.77, 4.099, 6.582], [8.283, 8.966, 9.752], [9.235, 4.966, 8.801], [5.014, 0.55, 9.364], [6.305, 4.276, 5.923], [5.329, 0.082, 6.204], [9.255, 3.306, 11.246], [7.97, 1.132, 6.477], [10.423, 5.112, 7.709], [2.292, 8.586, 11.315], [2.822, 3.589, 16.476], [8.225, 2.339, 18.005], [5.494, 7.045, 23.745], [5.55, 3.903, 19.551], [8.867, 3.875, 20.105], [3.25, 5.56, 18.208], [6.595, 10.48, 19.342], [0.684, 2.11, 18.555], [8.256, 1.794, 21.982], [1.536, 8.791, 23.371], [4.123, 0.042, 22.272], [3.758, 10.48, 20.169], [9.37, 3.544, 22.272], [7.07, 5.004, 19.994], [5.534, 5.288, 21.789], [1.413, 10.002, 19.408], [4.82, 8.376, 13.848], [6.351, 6.898, 19.616], [7.936, 7.04, 23.797], [2.684, 0.041, 23.795], [3.007, 5.292, 21.983], [5.662, 2.276, 17.28], [0.243, 7.044, 23.743], [7.326, 5.231, 18.021], [5.494, 3.541, 23.746], [0.286, 8.79, 21.786], [2.684, 3.541, 23.799], [1.536, 5.291, 23.371], [7.935, 0.041, 23.795], [6.788, 8.79, 23.372], [7.059, 3.795, 14.657], [1.536, 1.789, 23.371], [4.02, 3.551, 14.04], [0.284, 5.292, 21.785], [9.181, 10.242, 20.132], [8.387, 0.436, 18.358], [0.753, 5.062, 18.642], [3.007, 1.793, 21.982], [8.258, 8.791, 21.982], [8.256, 5.292, 21.981], [7.19, 8.642, 20.072], [9.227, 4.119, 16.572], [9.054, 7.321, 20.258], [9.787, 7.822, 14.75], [7.935, 3.543, 23.798], [5.534, 1.783, 21.789], [3.609, 8.714, 15.433], [0.284, 1.783, 21.787], [2.156, 1.379, 19.813], [10.169, 7.472, 17.446], [6.787, 1.79, 23.373], [5.762, 6.712, 17.488], [9.881, 3.614, 18.368], [3.115, 8.704, 19.278], [2.275, 5.476, 19.97], [10.279, 8.644, 19.241], [4.121, 3.543, 22.275], [4.161, 3.515, 18.121], [2.684, 7.041, 23.796], [5.535, 8.789, 21.788], [2.893, 3.486, 20.0], [9.373, 0.042, 22.27], [6.787, 5.291, 23.373], [3.007, 8.792, 21.982], [0.244, 3.543, 23.741], [4.122, 7.043, 22.272], [5.494, 0.043, 23.744], [0.243, 0.042, 23.743], [7.128, 7.36, 16.2], [1.419, 6.572, 17.356], [3.71, 7.006, 20.268], [9.372, 7.042, 22.27], [4.925, 8.638, 18.144], [5.698, 3.46, 13.138], [10.255, 9.32, 11.603], [8.818, 8.597, 16.363], [9.899, 10.075, 17.34], [2.44, 8.32, 17.294], [0.267, 6.379, 12.224], [4.077, 10.502, 16.072], [4.312, 6.894, 16.031], [3.113, 6.391, 13.499], [1.971, 1.498, 16.342], [7.219, 3.629, 16.673], [1.054, 7.198, 13.899], [7.747, 6.077, 14.274], [7.193, 10.384, 16.712], [5.414, 0.271, 17.579], [1.409, 7.366, 19.456], [3.592, 5.045, 15.268], [8.167, 8.662, 18.373], [1.575, 5.946, 15.463], [3.356, 1.55, 18.202], [5.269, 4.749, 16.694]]}, "run_times": ["melt and quench of 2 cells with the learned potential PET-MAD, 64 runs (166 atoms): 2,293 to 5,320 s each on 4 vCPUs (AMD EPYC, Intel Xeon).", "r²SCAN relaxation, 128 runs (166 atoms): 128 to 1,080 s each on 16 vCPUs (AMD EPYC, Intel Xeon).", "HSE06 single point, 4 runs (166 atoms): 468 to 737 s each on 16 vCPUs (AMD EPYC, Intel Xeon)."]}